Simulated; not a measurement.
{"formula": "CuAl2", "space_group": "I4/mcm", "property": "a first look at the mean thermal expansion and, from orthorhombic up, each axis's", "method": {"name": "quasi-harmonic phonons in a learned potential, starting from the crystal as relaxed in r²SCAN", "program": "the learned potential PET-OMAD", "settings": {"potential": "PET-OMAD"}, "run_in": "PET-OMAD", "by_quantity": ["bulk modulus: PET-OMAD, Reuss's bound at 300 K, on a structure that the potential relaxed and DFT didn't", "Grüneisen parameter: PET-OMAD, quasi-harmonic to first order, on a structure that the potential relaxed and DFT didn't, at 300 K", "heat capacity: PET-OMAD, quasi-harmonic to first order, at constant pressure, on a structure that the potential relaxed and DFT didn't, at 300 K", "linear thermal expansion: PET-OMAD, quasi-harmonic to first order, on a structure that the potential relaxed and DFT didn't, at 300 K; a mean over directions"], "in_general": "The potential, not DFT, relaxes the crystal, whose phonons are calculated with it pulled and pushed. Grüneisen's relation gives the expansion, at the volume of 0 K. A potential's phonons can change erratically with strain. Which axis expands most is often wrong. The potential gives the forces and stresses. Our own scripts relax the crystal and take its compliance and force constants by finite differences, phonopy interpolates those, and the scripts sum over the modes.", "caveats": ["In our test PET-OMAD ranked the axes rightly for only 11 of 22 crystals. It leaves out electrons, spins, defects, melting and other changes of phase, and any anharmonicity beyond the modes' shift with strain.", "This first-order formula was chosen here over the full quasi-harmonic one because it matched measured expansions better, and this crystal may have been among those compared."]}, "caution": "Some of these results are doubtful; see the notes after them.", "values": {"mean_linear_thermal_expansion_at_300_K_by_a_learned_potential_in_10⁻⁶/K": 19.1, "mean_linear_thermal_expansion_from_300_to_1000_K_by_a_learned_potential_in_10⁻⁶/K": null, "mean_Grüneisen_parameter_at_300_K_by_a_learned_potential": 2.12, "thermal_pressure_coefficient_at_300_K_by_a_learned_potential_in_MPa/K": 5.56, "Reuss_bulk_modulus_at_300_K_by_a_learned_potential_in_GPa": "91.3 (and 101.5 at 0 K without vibrations)", "heat_capacity_at_constant_pressure_at_300_K_by_a_learned_potential_in_J/(K·mol_of_atoms)": 23.9, "thermal_expansion_along_a_at_300_K_by_a_learned_potential_in_10⁻⁶/K": 17.0, "thermal_expansion_along_b_at_300_K_by_a_learned_potential_in_10⁻⁶/K": 17.0, "thermal_expansion_along_c_at_300_K_by_a_learned_potential_in_10⁻⁶/K": 23.3}, "structure": {"cell": {"a": 5.997, "c": 4.805}, "sites": [["Cu", "4a", 0, 0, 0.25], ["Al", "8h", 0.1594, 0.6594, 0]], "relaxed_in": "r²SCAN", "starting_structure": "a measured one from the Crystallography Open Database"}, "notes_on_the_results": {"notes": ["Thermal expansion, quasi-harmonic to first order, in the learned potential PET-OMAD, which learned PBEsol. The potential itself relaxed the crystal, to 14.47 Å³ per atom, and every value here is for that structure, which DFT didn't relax. The phonons are on a dense mesh, with the crystal pulled and pushed a little. The axes are those of its cell in I4/mcm, with a = 6.00 and c = 4.83 Å. The values along them are very unsure: the length of our pulls alone can part two equivalent directions by 10 × 10⁻⁶/K, as it did when hcp Zr was treated as orthorhombic. In our test PET-OMAD ranked the axes rightly for only 11 of 22 crystals. It leaves out electrons, spins, defects, melting and other changes of phase, and any anharmonicity beyond the modes' shift with strain.", "At 300 K the mean linear coefficient is 19.1 × 10⁻⁶/K: 17.0 across c and 23.3 along c. The mean coefficient is 11.3 at 100 K, 17.4 at 200 K, 19.8 at 400 K, 20.1 at 500 K and 20.4 at 700 K. By 1000 K its length along an axis has changed by over 1.7%, beyond which this first-order theory isn't trusted. At face value, and if the crystal stays solid, it gives an average of 20.2 from 300 to 1000 K, which isn't counted as a result. The modes and the stiffness are kept as at 0 K, so a real crystal's coefficient usually rises further when hot.", "At 300 K the coefficient is the mean Grüneisen parameter, 2.12, times the heat capacity, 2.63 J/(K cm³), over three times the bulk modulus, 97.1 GPa by Reuss's bound, all at the volume that zero-point motion gives at 0 K. The first two multiply to the thermal pressure coefficient, by which the pressure rises at fixed volume: 5.56 MPa/K.", "The lowest third of the modes, at 114 cm⁻¹ on average and with 56% of their kinetic energy on Cu, have a Grüneisen parameter of 1.93, and add 6.1 × 10⁻⁶/K to the mean coefficient. For the middle third (194 cm⁻¹, 75% on Al) those are 2.21 and 6.7, and for the highest (268 cm⁻¹, 81% on Al) 2.22 and 6.3.", "If the cell were held, the thermal pressure would grow by 5.41 across c and 5.87 along c, in MPa/K. The compliances that turn that into strain, at the volume of 0 K, are S₁₁ + S₁₂ = 6.82, S₁₃ = −3.38 and S₃₃ = 10.2 per TPa.", "Zero-point motion changes the static crystal's volume by +0.86%, and warming to 300 K by a further +1.14%. That takes the bulk modulus from the static crystal's 101.5 GPa to 91.3. The heat capacity at 300 K is 23.1 J/(K·mol of atoms) at constant volume, and 23.9 at constant pressure."], "on_the_method": {"caveats": ["The phonons are on a dense mesh, with the crystal pulled and pushed a little. The axes are those of its cell in I4/mcm, with a = 6.00 and c = 4.83 Å. The values along them are very unsure: the length of our pulls alone can part two equivalent directions by 10 × 10⁻⁶/K, as it did when hcp Zr was treated as orthorhombic."]}}, "run_times": {"this_calculation": ["The learned potential PET-OMAD, relaxation (6 atoms): 5 s on 4 vCPUs (AMD EPYC).", "The learned potential PET-OMAD, relaxation, and quasi-harmonic phonons in supercells (6-atom unit cell): 41 s on 4 vCPUs (AMD EPYC).", "Together these used 3.1 vCPU-minutes."]}}